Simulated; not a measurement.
{"formula": "ScTa2S6", "space_group": "C2/m", "property": "orbital make-up of the electronic states", "method": {"name": "r²SCAN+rVV10, with Löwdin's projections of the states", "program": "our DFT code", "known_error": "In our tests on 61 crystals, our DFT code and VASP agreed within 0.05 eV on a centre and 1 point on a share nine times in ten, but another choice of orbitals often changes a share by 10 to 60% of itself, and typically moves a centre by 0.1 eV, or by 0.3 for an early metal's d and 0.7 for a metal's p."}, "notes": ["Our DFT code projects the states on free atoms' orbitals, made orthogonal by Löwdin's method, and our own script averages over energy, so counts and shares are approximate.", "A shell's centre is the mean energy of the middle 80% of its filled states, over all its element's atoms, and its marks are the means around their 10% and 90% points. Its count includes its share of the bonds, so a formally empty shell has one too.", "Energies are from the Fermi level, and states are counted down to −17 eV. A shell may have gaps between its marks, so its centre is a mean and needn't be a level. Weight in a distant band can pull a mark far out, and the centre too.", "Densities of states are of both spins, and are converged to about 5%, except beside narrow peaks and in dips. Those at the Fermi level are averaged over about 0.1 eV, so beside a steep edge they take in its tail.", "The rest of the states lies in shells that aren't named, such as most elements' outer s, or in no orbital, as between the atoms. Most metals' empty p shells aren't projected on, so their neighbours' counts and shares take in part of that weight.", "The d shell of Sc is wide enough to take in part of the neighbours' states, so its weight in the filled states and at the Fermi level can be too high.", "These states are calculated without spin–orbit coupling, which would split Ta 5d."], "values": {"filled_shells": {"Sc 3d": {"electrons_per_atom": 1.7, "centre_eV": null, "lower_mark_eV": null, "upper_mark_eV": -1.9}, "Ta 5d": {"electrons_per_atom": 3.6, "centre_eV": null, "lower_mark_eV": null, "upper_mark_eV": -1.5}, "S 3p": {"electrons_per_atom": 4.5, "centre_eV": -3.74, "lower_mark_eV": -5.7, "upper_mark_eV": -2.0}}, "states_at_the_fermi_level_per_eV_per_atom": 0.36, "mean_states_per_eV_per_atom_in_ranges_from_the_fermi_level": {"−1.5 to 0 eV": 0.13, "−0.3 to 0 eV": 0.27, "0 to 0.3 eV": 0.42, "0 to 1.5 eV": 0.53}, "shares_at_the_fermi_level_percent": {"Ta 5d": 60, "S 3p": 24, "Sc 3d": 10, "the rest": 7}, "states_at_the_fermi_level_per_eV_per_atom_of_its_element": {"Sc 3d": 0.31, "Ta 5d": 0.96, "S 3p": 0.13}}, "structure": {"cell": {"a": 13.3, "b": 3.458, "c": 8.423, "beta": 106.17}, "sites": [["Sc", "2a", 0, 0, 0], ["Ta", "4i", 0.3325, 0, 0.6742], ["S", "4i", 0.0346, 0, 0.3152], ["S", "4i", 0.3059, 0, 0.3642], ["S", "4i", 0.3552, 0, 0.9635]], "relaxed_in": "r²SCAN+rVV10", "starting_structure": "a calculated one from the Alexandria database"}, "ground_state": {"method": "r²SCAN+rVV10", "program": "our DFT code", "energy_above_hull_meV_per_atom": 23, "magnetic_order": "none"}, "notes_on_the_results": {"notes": ["Part of Sc 3d lies far down, among the s bands, which pull its lower mark down to −10.6 eV, and can pull its centre too, which comes out at −3.90 eV, so neither is given as a value.", "Part of Ta 5d lies far down, among the s bands, which pull its lower mark down to −11.0 eV, and can pull its centre too, which comes out at −4.70 eV, so neither is given as a value.", "Within 1.5 eV of the Fermi level the density of states, per eV and atom and averaged over about 0.1 eV, is highest (0.75) at the upper end of that range. Unaveraged, it is under 0.002, as in a gap or a very light band, from about −0.98 to −0.73 eV."]}, "run_times": {"this_property": ["Our DFT code, r²SCAN+rVV10 single point with density of states (9 atoms, 605 k-points, 3,200-point k-mesh for the density of states): 59 s on 16 vCPUs (AMD EPYC)."]}}